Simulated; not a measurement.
{"formula": "CsBaRhO3", "space_group": "C2/m", "property": "refractive index and optical absorption", "method": {"name": "r²SCAN by independent particles, moved to HSE06's gap, without excitons, local fields, phonons or spin–orbit coupling", "program": "dft", "known_error": "We have no test on magnets, and in our tests on 54 other crystals with direct gaps over 1.2 eV, it missed the refractive index measured below the gap by 3% on average."}, "notes": ["The onsets share the error of HSE06's gap. In our one test on a magnet of a 4d or 5d metal HSE06's gap was about 2 eV wider than the measured one, and in 44 magnetic insulators of 3d metals it missed by 0.7 eV on average.", "The remaining notes are on the crystal's structure and ground state.", "r²SCAN can choose the wrong magnetic order, or give one to a crystal that really has none."], "caution": "Some of these results are doubtful; see the notes after them.", "values": {"refractive_index_at_long_wavelengths": 2.17, "electronic_permittivity": 4.69, "refractive_index_at_589_nm": 2.33, "refractive_index_at_589_nm_by_polarisation": {"at 3° from c": 2.02, "nearly perpendicular to the ac plane": 2.46, "nearly perpendicular to the bc plane": 2.49}, "birefringence_at_long_wavelengths": 0.359, "birefringence_at_589_nm": 0.47, "abbe_number": null, "onset_of_direct_absorption_at_1_per_μm_eV": 2.68, "onset_above_band_gap_eV": 0.74, "onset_of_direct_absorption_at_10_per_μm_eV": 2.93, "direct_absorption_at_589_nm_per_μm": 0.3, "efficiency_of_an_ideal_solar_cell_0.5_μm_thick_by_direct_absorption_percent": 11.3}, "structure": {"cell": {"a": 14.11, "b": 4.098, "c": 8.541, "beta": 106.62}, "sites": [["Cs", "4i", 0.1409, 0, 0.0653], ["Ba", "4i", 0.1472, 0, 0.5781], ["Rh", "4i", 0.4928, 0, 0.7206], ["O", "4i", 0.0067, 0, 0.3039], ["O", "4i", 0.3525, 0, 0.6426], ["O", "4i", 0.3682, 0, 0.2161]], "relaxed_in": "r²SCAN", "starting_structure": "a calculated one from the Alexandria database"}, "ground_state": {"method": "r²SCAN", "program": "dft", "energy_above_hull_meV_per_atom": 23, "magnetic_order": "antiferromagnetic"}, "notes_on_the_results": {"notes": ["Every transition is moved up by 1.46 eV, which makes the least direct gap 2.02 eV, as in HSE06. The band gap in HSE06 is 1.93 eV, and without phonons nothing is absorbed between the two.", "The transition across r²SCAN's least direct gap is forbidden or nearly so: its Kane energy 2|p|²/m is under 0.01 eV. The first transition at that point whose mean Kane energy is 1 eV or more lies 2.15 eV higher.", "Direct absorption that is under 1 per μm, but can still matter in a thick piece, begins at the least direct gap of 2.02 eV.", "Some polarisation reaches 1 per μm at 2.20 eV, and each has done so by 2.75 eV. But they don't all reach it at once until 3.00 eV.", "Up to 9 eV, the mean ε₂, smoothed by 0.1 eV, has 5 peaks, of which the lowest in energy and the most prominent are 2.5 at 3.0 eV, 8.0 at 4.4 eV, 3.1 at 7.1 eV and 3.6 at 8.4 eV.", "Light of 589 nm lies above the direct gap, so the index there is the real part of a complex one, which we haven't tested and which can change fast with the wavelength. The mean index rises by 0.1545 from 656 to 486 nm, for an Abbe number of 8.6, which doesn't count, since the crystal absorbs at or near those wavelengths.", "Sunlight (AM1.5G) offers 16.1 mA/cm² above the band gap of 1.93 eV, of which a film 500 nm thick on a mirror, with no reflection at its front, absorbs 7.6 by direct transitions. With only the radiative loss of a perfect absorber with that gap, a film's efficiency would be 11.3%. That is as uncertain as the absorption near the edge.", "The shift exceeds the gap that it corrects, so the strength of the absorption near the edge is uncertain. Where that absorption is strong, the index is uncertain too, even at long wavelengths. In a magnet one shift for all transitions is crude, and those within an ion's own shell, which colour many such crystals, are missing.", "HSE06 can hold up moments and open a false gap in a compound of a 4d or 5d metal that is really a metal, as many ruthenates and molybdates are.", "The remaining notes are on the crystal's structure and ground state.", "Without a U, the gap in r²SCAN of a compound with moments on an open d shell can be several times too narrow.", "The ground state leaves out spin–orbit coupling, which is strong on Rh, and can change or remove the moments, and with them the order and any gap."]}, "run_times": {"this_property": ["HSE06 single point with band energies (24 atoms, 3×3×3 k-mesh, bands at 9 k-points, spin-polarised): 74 s on 32 vCPUs (Intel Xeon).", "r²SCAN single point with independent-particle optics (24 atoms, 96 k-points, 48-point k-mesh for the optics, 240 bands, k·p interpolation between the k-points, spin-polarised): 3.1 min on 16 vCPUs (Intel Xeon).", "r²SCAN single point with independent-particle optics (24 atoms, 96 k-points, 1 k-point for the optics, 74 empty bands, spin-polarised): 79 s on 16 vCPUs (Intel Xeon).", "Together these used 1.8 vCPU-hours."]}}